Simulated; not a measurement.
{"series": "Binding of L, with a charge of 0, to give Co(III) with 1 × L, at a net charge of +3", "what_changes": "the ligand L", "about": "These values are gathered from the members' own records, and the series may have further members that aren't given here. A pair of members is compared in the methods that have both. The methods disagree on it if two put it in opposite orders, each by more than any stated margin, and it's otherwise too close to tell if one is within that margin. Signs are counted likewise. A percentage is null where the mean size is within the margin. Agreement between methods doesn't show that they're right.", "quantities": [{"quantity": "log₁₀ K of binding, with 12 outer waters", "methods_and_checks": ["Single points in def2-TZVPD and SMD water, with any CCSD(T) in a local approximation (DLPNO) and near its basis limit, on B3LYP-D4's structures and vibrations of the lowest forms that a learned potential proposed, at 25 °C. Any CCSD(T) has ωB97M-V's outer waters. All methods share their arrangements, which scatter by about 6 kJ/mol a solute, so small differences between members may be chance. Against 553 binding constants that were measured, or follow from measured constants, ωB97M-V's values with 12 outer waters were 2.5 powers of ten off on average (50% of their mean size), with a mean error of +1.8. The other methods' average misses were: PBE0-D3(BJ) 3.3, r²SCAN-D4 2.9, CCSD(T) 2.5 (on 131). Between like-charged cases that differ only in the ion or the ligand, the 2741 changes were off by 67% of their measured mean size, and 92% of the 1754 of a power of ten or more had the right sign. Within one oxidation state, the 2708 changes were off by 67% of their measured mean size, and 92% of the 1736 of a power of ten or more had the right sign. The check of ωB97M-V, whose marks were 2 powers of ten, 50% and 85%, was missed."], "members": [{"member": "1,2,4-triazole, as C₂H₃N₃", "note": "[Co(H₂O)₆]³⁺ + C₂H₃N₃ ⇌ [Co(C₂H₃N₃)(H₂O)₅]³⁺ + H₂O.", "ωB97M-V": 6.4, "PBE0-D3(BJ)": 6.4, "r²SCAN-D4": 6.7, "CCSD(T)": 7.3}, {"member": "ammonia, as NH₃", "note": "[Co(H₂O)₆]³⁺ + NH₃ ⇌ [Co(NH₃)(H₂O)₅]³⁺ + H₂O.", "ωB97M-V": 8.7, "PBE0-D3(BJ)": 9.2, "r²SCAN-D4": 8.4, "CCSD(T)": 10.6}, {"member": "benzotriazole, as C₆H₅N₃", "note": "[Co(H₂O)₆]³⁺ + C₆H₅N₃ ⇌ [Co(C₆H₅N₃)(H₂O)₅]³⁺ + H₂O.", "ωB97M-V": 2.6, "PBE0-D3(BJ)": 3.5, "r²SCAN-D4": 3.5}, {"member": "ethanolamine, as C₂H₇NO", "note": "[Co(H₂O)₆]³⁺ + C₂H₇NO ⇌ [Co(C₂H₇NO)(H₂O)₄]³⁺ + 2 H₂O.", "ωB97M-V": 11.7, "PBE0-D3(BJ)": 12.6, "r²SCAN-D4": 11.7, "CCSD(T)": 14.1}, {"member": "ethylenediamine, as C₂H₈N₂", "note": "[Co(H₂O)₆]³⁺ + C₂H₈N₂ ⇌ [Co(C₂H₈N₂)(H₂O)₄]³⁺ + 2 H₂O. Its record lists a doubt.", "ωB97M-V": 21.7, "PBE0-D3(BJ)": 23.4, "r²SCAN-D4": 21.8, "CCSD(T)": 25.3}, {"member": "imidazole, as C₃H₄N₂", "note": "[Co(H₂O)₆]³⁺ + C₃H₄N₂ ⇌ [Co(C₃H₄N₂)(H₂O)₅]³⁺ + H₂O. Its record lists a doubt.", "ωB97M-V": 11.0, "PBE0-D3(BJ)": 10.7, "r²SCAN-D4": 11.0, "CCSD(T)": 12.5}, {"member": "pyrazole, as C₃H₄N₂", "note": "[Co(H₂O)₆]³⁺ + C₃H₄N₂ ⇌ [Co(C₃H₄N₂)(H₂O)₅]³⁺ + H₂O.", "ωB97M-V": 6.6, "PBE0-D3(BJ)": 6.6, "r²SCAN-D4": 6.2, "CCSD(T)": 7.8}], "agreement": {"margin": 0.5, "all methods": {"on_each_member's_sign": {"agree": 7, "disagree": 0}, "on_each_pair's_order": {"agree": 20, "disagree": 0, "too_close_to_tell": 1}}, "PBE0-D3(BJ) against ωB97M-V": {"on_each_member's_sign": {"agree": 7, "disagree": 0}, "on_each_pair's_order": {"agree": 20, "disagree": 0, "too_close_to_tell": 1}, "mean_difference": 0.529, "mean_absolute_difference_as_percent_of_the_mean_size": 6.3, "mean_absolute_difference_in_changes_between_members_as_percent_of_their_mean_size": 12.0}, "r²SCAN-D4 against ωB97M-V": {"on_each_member's_sign": {"agree": 7, "disagree": 0}, "on_each_pair's_order": {"agree": 20, "disagree": 0, "too_close_to_tell": 1}, "mean_difference": 0.0857, "mean_absolute_difference_as_percent_of_the_mean_size": 2.9, "mean_absolute_difference_in_changes_between_members_as_percent_of_their_mean_size": 7.2}, "CCSD(T) against ωB97M-V": {"on_each_member's_sign": {"agree": 6, "disagree": 0}, "on_each_pair's_order": {"agree": 14, "disagree": 0, "too_close_to_tell": 1}, "mean_difference": 1.92, "mean_absolute_difference_as_percent_of_the_mean_size": 17.4, "mean_absolute_difference_in_changes_between_members_as_percent_of_their_mean_size": 18.6}}}, {"quantity": "log₁₀ K of binding, with no outer waters", "methods_and_checks": ["Single points in def2-TZVPD and SMD water, with any CCSD(T) in a local approximation (DLPNO) and near its basis limit, on B3LYP-D4's structures and vibrations of the lowest forms that a learned potential proposed, at 25 °C. Each species' form was chosen by ωB97M-V, allowing for outer waters, and so needn't be its lowest without them, or in another method. Against 553 binding constants that were measured, or follow from measured constants, ωB97M-V's values with no outer waters were 9.3 powers of ten off on average (185% of their mean size), with a mean error of +9.3. The other methods' average misses were: PBE0-D3(BJ) 10.0, r²SCAN-D4 10.1, LC-ωPBE-D3(BJ) 10.4, CCSD(T) 9.1 (on 188). Between like-charged cases that differ only in the ion or the ligand, the 2741 changes were off by 121% of their measured mean size, and 93% of the 1754 of a power of ten or more had the right sign. Within one oxidation state, the 2708 changes were off by 120% of their measured mean size, and 93% of the 1736 of a power of ten or more had the right sign. The check of ωB97M-V, whose marks were 2 powers of ten, 50% and 85%, was missed."], "members": [{"member": "1,2,4-triazole, as C₂H₃N₃", "note": "[Co(H₂O)₆]³⁺ + C₂H₃N₃ ⇌ [Co(C₂H₃N₃)(H₂O)₅]³⁺ + H₂O.", "ωB97M-V": 7.4, "PBE0-D3(BJ)": 8.4, "r²SCAN-D4": 7.9, "LC-ωPBE-D3(BJ)": 9.6, "CCSD(T)": 8.3}, {"member": "ammonia, as NH₃", "note": "[Co(H₂O)₆]³⁺ + NH₃ ⇌ [Co(NH₃)(H₂O)₅]³⁺ + H₂O.", "ωB97M-V": 12.0, "PBE0-D3(BJ)": 12.9, "r²SCAN-D4": 12.0, "LC-ωPBE-D3(BJ)": 13.6, "CCSD(T)": 13.8}, {"member": "benzotriazole, as C₆H₅N₃", "note": "[Co(H₂O)₆]³⁺ + C₆H₅N₃ ⇌ [Co(C₆H₅N₃)(H₂O)₅]³⁺ + H₂O.", "ωB97M-V": 5.5, "PBE0-D3(BJ)": 6.5, "r²SCAN-D4": 6.3, "LC-ωPBE-D3(BJ)": 7.5}, {"member": "ethanolamine, as C₂H₇NO", "note": "[Co(H₂O)₆]³⁺ + C₂H₇NO ⇌ [Co(C₂H₇NO)(H₂O)₄]³⁺ + 2 H₂O.", "ωB97M-V": 16.2, "PBE0-D3(BJ)": 17.0, "r²SCAN-D4": 16.4, "LC-ωPBE-D3(BJ)": 18.5, "CCSD(T)": 18.6}, {"member": "ethylenediamine, as C₂H₈N₂", "note": "[Co(H₂O)₆]³⁺ + C₂H₈N₂ ⇌ [Co(C₂H₈N₂)(H₂O)₄]³⁺ + 2 H₂O. Its record lists a doubt.", "ωB97M-V": 28.6, "PBE0-D3(BJ)": 30.4, "r²SCAN-D4": 29.3, "LC-ωPBE-D3(BJ)": 32.6, "CCSD(T)": 32.2}, {"member": "imidazole, as C₃H₄N₂", "note": "[Co(H₂O)₆]³⁺ + C₃H₄N₂ ⇌ [Co(C₃H₄N₂)(H₂O)₅]³⁺ + H₂O. Its record lists a doubt.", "ωB97M-V": 10.6, "PBE0-D3(BJ)": 11.1, "r²SCAN-D4": 10.5, "LC-ωPBE-D3(BJ)": 12.5, "CCSD(T)": 12.1}, {"member": "pyrazole, as C₃H₄N₂", "note": "[Co(H₂O)₆]³⁺ + C₃H₄N₂ ⇌ [Co(C₃H₄N₂)(H₂O)₅]³⁺ + H₂O.", "ωB97M-V": 7.2, "PBE0-D3(BJ)": 8.0, "r²SCAN-D4": 7.2, "LC-ωPBE-D3(BJ)": 9.0, "CCSD(T)": 8.4}], "agreement": {"margin": 0.5, "all methods": {"on_each_member's_sign": {"agree": 7, "disagree": 0}, "on_each_pair's_order": {"agree": 20, "disagree": 0, "too_close_to_tell": 1}}, "PBE0-D3(BJ) against ωB97M-V": {"on_each_member's_sign": {"agree": 7, "disagree": 0}, "on_each_pair's_order": {"agree": 20, "disagree": 0, "too_close_to_tell": 1}, "mean_difference": 0.971, "mean_absolute_difference_as_percent_of_the_mean_size": 7.8, "mean_absolute_difference_in_changes_between_members_as_percent_of_their_mean_size": 4.9}, "r²SCAN-D4 against ωB97M-V": {"on_each_member's_sign": {"agree": 7, "disagree": 0}, "on_each_pair's_order": {"agree": 20, "disagree": 0, "too_close_to_tell": 1}, "mean_difference": 0.3, "mean_absolute_difference_as_percent_of_the_mean_size": 2.6, "mean_absolute_difference_in_changes_between_members_as_percent_of_their_mean_size": 5.0}, "LC-ωPBE-D3(BJ) against ωB97M-V": {"on_each_member's_sign": {"agree": 7, "disagree": 0}, "on_each_pair's_order": {"agree": 20, "disagree": 0, "too_close_to_tell": 1}, "mean_difference": 2.26, "mean_absolute_difference_as_percent_of_the_mean_size": 18.1, "mean_absolute_difference_in_changes_between_members_as_percent_of_their_mean_size": 9.2}, "CCSD(T) against ωB97M-V": {"on_each_member's_sign": {"agree": 6, "disagree": 0}, "on_each_pair's_order": {"agree": 14, "disagree": 0, "too_close_to_tell": 1}, "mean_difference": 1.9, "mean_absolute_difference_as_percent_of_the_mean_size": 13.9, "mean_absolute_difference_in_changes_between_members_as_percent_of_their_mean_size": 12.9}}}, {"quantity": "the product's shortest bond from the centre to that ligand, in Å", "methods_and_checks": ["B3LYP-D4 in C-PCM water, with no outer waters. Each species' form was chosen by ωB97M-V, allowing for outer waters, and so needn't be its lowest without them, or in another method."], "members": [{"member": "1,2,4-triazole, as C₂H₃N₃", "note": "In [Co(C₂H₃N₃)(H₂O)₅]³⁺.", "B3LYP-D4": 1.899}, {"member": "ammonia, as NH₃", "note": "In [Co(NH₃)(H₂O)₅]³⁺.", "B3LYP-D4": 1.915}, {"member": "benzotriazole, as C₆H₅N₃", "note": "In [Co(C₆H₅N₃)(H₂O)₅]³⁺.", "B3LYP-D4": 1.903}, {"member": "ethanolamine, as C₂H₇NO", "note": "In [Co(C₂H₇NO)(H₂O)₄]³⁺.", "B3LYP-D4": 1.912}, {"member": "ethylenediamine, as C₂H₈N₂", "note": "In [Co(C₂H₈N₂)(H₂O)₄]³⁺.", "B3LYP-D4": 1.927}, {"member": "imidazole, as C₃H₄N₂", "note": "In [Co(C₃H₄N₂)(H₂O)₅]³⁺.", "B3LYP-D4": 1.9}, {"member": "pyrazole, as C₃H₄N₂", "note": "In [Co(C₃H₄N₂)(H₂O)₅]³⁺.", "B3LYP-D4": 1.907}]}]}